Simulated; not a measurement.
{"formula": "Hf5Si4", "space_group": "P6_3/mcm", "property": "Bader charges", "method": {"name": "r²SCAN, with Bader's analysis of the density", "program": "our DFT code", "known_error": "In our tests on over 100 crystals, our DFT code's and VASP's mean charges of an element differed by 0.01 e in the median, and by about 0.3 e at most, in perchlorates, where our DFT code's match a calculation with all the electrons."}, "notes": ["Sites are numbered by element in the order of the structure's list, and are given only where an element's atoms differ by 0.05 e or more.", "A Bader charge is not an oxidation state: in a salt it's usually smaller, and in an alloy it also counts how the atoms share the space.", "Our own script averages the atoms' charges, and gives any maximum of the density on a bond between two like atoms of a non-metal or metalloid to those atoms.", "Electrons between the atoms, as in an electride, count as an atom's unless the density has a maximum there.", "The values leave out spin–orbit coupling."], "caution": "The crystal's structure or ground state is in some doubt; see the notes after the results.", "values": {"mean_charges_e": {"Hf": 1.26, "Si": -1.58}, "charges_of_unlike_sites_e": {"Hf1": 1.06, "Hf2": 1.4, "Si1": -1.31, "Si2": -1.67}, "mean_basin_volumes_Å3": {"Hf": 14.7, "Si": 21.3}}, "structure": {"cell": {"a": 8.114, "c": 5.555}, "sites": [["Hf", "4d", "1/3", "2/3", 0], ["Hf", "6g", 0.271, 0, 0.25], ["Si", "2b", 0, 0, 0], ["Si", "6g", 0.606, 0, 0.25]], "relaxed_in": "r²SCAN", "starting_structure": "a calculated one from the Open Quantum Materials Database"}, "ground_state": {"method": "r²SCAN", "program": "our DFT code", "energy_above_hull_meV_per_atom": 91, "magnetic_order": "none"}, "notes_on_the_results": {"notes": ["The remaining notes are on the crystal's structure and ground state.", "Another structure of this formula, one from the Materials Project in space group P4_12_12, lies 85 meV per atom below the crystal."]}, "run_times": {"this_property": ["Our DFT code, r²SCAN single point with Bader charges (18 atoms, 324 k-points): 2.0 min on 4 vCPUs (Intel Xeon)."]}}